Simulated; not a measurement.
{"formula": "NbNi6In", "space_group": "P4/mmm", "property": "optical response and colour of a metal", "method": {"name": "r²SCAN", "program": "dft", "known_error": "In our tests on 21 metals, its reflectance near 633 nm missed the measured one by 4 percentage points in the median, but by 19 to 28 in copper, TiN and AuAl₂, and in an earlier test by 38 in VN."}, "notes": ["The spectrum is that of independent particles, without local fields or spin–orbit coupling. The free electrons' damping isn't calculated, but taken as 0.1 eV. The transitions between bands are smeared by 0.1 eV, and their lifetimes, which would smooth peaks and dips, are left out.", "A reflectance is a flat surface's at normal incidence, and the colour is that of its mirror reflection in daylight. They and ε are means over polarisations. The film is free-standing and has that mean ε, and the sunlight is AM1.5G. The sphere is far smaller than the wavelength, and a value for a range is a mean over photon energy.", "The lowest plasmon is taken as the first energy at which ε₁ rises through zero with an ε₂ under 2, or under 5 if that zero is sharp. The strongest peak of energy loss can lie far higher. Over 8 eV ε₁ often grazes zero, so the plasmon can be many eV wide, and another zero could have counted. Its energy hasn't been tested against measurement."], "structure": {"cell": {"a": 3.667, "c": 7.309}, "sites": [["Nb", "1a", 0, 0, 0], ["Ni", "1c", 0.5, 0.5, 0], ["Ni", "1d", 0.5, 0.5, 0.5], ["Ni", "4i", 0, 0.5, 0.2406], ["In", "1b", 0, 0, 0.5]], "relaxed_in": "r²SCAN", "starting_structure": "a guess, made by putting other elements into a structure that a learned potential had relaxed, and scaling its cell"}, "values": {"unscreened_plasma_energy_of_free_electrons_eV": 2.33, "least_unscreened_plasma_energy_over_polarisations_eV": 2.2, "polarisation_of_plasmon_and_onset": "none, as they are those of the mean ε", "lowest_plasmon_eV": 14.42, "interband_onset_eV": null, "reflectance_percent": {"450 nm": 60, "550 nm": 60, "633 nm": 68, "650 nm": 70}, "permittivity_at_633_nm": {"ε1": -13, "ε2": 28}, "interband_ε2": {"0.5 eV": 11, "0.75 eV": 56, "1 eV": 77, "1.25 eV": 58, "1.5 eV": 61, "2 eV": 26, "3 eV": 18, "5 eV": 7.5}, "plasmonic_quality_−ε1/ε2_at_633_nm": 0.45, "colour_CIELAB": {"L*": 83, "a*": 3, "b*": 2, "C*": 4}, "sunlight_absorbed_by_an_opaque_piece_percent": 34, "daylight_through_a_10_nm_film_percent": 17, "width_of_hyperbolic_range_eV": 0.0, "absorption_of_a_small_sphere_in_water_um2_per_um3": {"400 to 700 nm": 12, "700 to 1350 nm": 2.3}, "mean_interband_ε2_from_800_to_2500_nm": 57}, "ground_state": {"method": "r²SCAN", "program": "dft", "energy_above_hull_meV_per_atom": 0, "magnetic_order": "none"}, "notes_on_the_results": {"notes": ["The free electrons' plasma energy is 2.33 eV (2.4 across c and 2.2 along c). The mean ε₁ first rises through zero at 0.28 eV, but with an ε₂ of 29 that is too damped to count as a plasmon. The lowest zero that is sharp, or has little loss, is the plasmon at 14.42 eV.", "Up to 8 eV, the mean ε₂ of the transitions between bands has a local peak of 87 at 0.9 eV. It is already over 1 at 0.3 eV, the lowest energy that is looked at, so no onset is given. A clear window, in which it stays under 1 just above the plasmon, is looked for only where the plasmon lies under 5 eV.", "The absorption of a small sphere of it in water has no strong, clear peak between 0.5 and 5 eV, but rises to 72 μm² per μm³ by 5 eV. The sphere's plasmon needs ε₁ near −3.5 and a small ε₂.", "From 1.52 eV to 1.60 eV, ε₁ is negative for one polarisation and positive for another. But to count as hyperbolic it has to be larger in size than ε₂ in both, and no such range is 0.05 eV wide. Within that stretch it comes nearest at 1.56 eV, where ε is 5.5 + 56i across c and −8.9 + 73i along c."]}, "run_times": {"this_property": ["r²SCAN single point with independent-particle optics (8 atoms, 576 k-points, 136 bands, k·p interpolation between the k-points): 66 s on 4 vCPUs (AMD EPYC)."]}}